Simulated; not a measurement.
{"formula": "Y3ScMg6", "space_group": "P2_1/m", "property": "relaxed structure and formation energy", "method": {"name": "r²SCAN", "program": "dft", "known_error": "On alloys and other crystals with few anions or none in our tests, it missed measured formation enthalpies by 0.05 eV per atom and volumes by 1.5% on average. Its competing phases and elements may have used any of our builds. Put on one zero, their energies agreed within 0.13 meV per atom in nine of ten, but about one magnetic run in fifty ended in another state."}, "notes": ["The hull is built from a list of measured and predicted phases of these elements, in the same method. Most of those were relaxed by a learned potential and then loosely by DFT, which in a few left the potential's cell as it was.", "In our tests the cohesive energies of 22 transition metals missed by 0.4 eV per atom on average, and a compound carries its elements' errors in proportion.", "The states at the Fermi level are averaged over about 0.1 eV.", "A label such as Y1 counts that element's sites, in the structure's order.", "The formation energy is relative to hcp Y (ferromagnetic in r²SCAN, unlike the real metal; the moments lower that metal by about 40 meV per Y atom), hcp Sc (ferromagnetic in r²SCAN, unlike the real metal; the moments lower that metal by about 40 meV per Sc atom) and hcp Mg.", "Our list of phases has no other structure of this formula, so none was compared."], "caution": "Some of these results are doubtful; see the notes after them.", "values": {"formation_energy_eV_per_atom": -0.074, "energy_above_hull_meV_per_atom": 24, "cohesive_energy_eV_per_atom": 2.74, "band_gap_eV": 0.0, "states_at_fermi_level_per_eV_per_atom": 0.75, "unenhanced_sommerfeld_coefficient_mJ_per_K2_per_mol_of_atoms": 1.76, "density_g_per_cm3": 2.95, "volume_Å3_per_atom": 25.77, "magnetic_order": "ferromagnetic", "kind_of_order_is_decided_in_this_method": false, "net_moment_μB_per_formula_unit": 0.46, "dimensions_of_bonding": 3, "is_polar": false, "nearest_neighbours_Å": {"Sc–Mg": 3.08, "Mg–Mg": 3.14, "Y–Mg": 3.2}, "neighbours": {"Y1": "9 Mg at 3.23 to 3.78 Å and 4 Y (2 at 3.64 and 2 at 3.67 Å)", "Y2": "11 Mg at 3.20 to 3.70 Å and 3 Y (2 at 3.73 and 1 at 3.85 Å)", "Y3": "8 Mg at 3.28 to 3.32 Å, 5 Y (2 at 3.64, 2 at 3.73 and 1 at 3.85 Å) and 1 Sc at 3.73 Å", "Sc": "8 Mg at 3.08 to 3.16 Å, 2 Sc at 3.64 Å and 1 Y at 3.73 Å", "Mg1": "1 Sc at 3.13 Å, 7 Mg at 3.16 to 3.71 Å and 5 Y (1 at 3.24, 2 at 3.29 and 2 at 3.32 Å)", "Mg2 and Mg5": "3 Sc at 3.08 to 3.12 Å, 6 Mg at 3.16 to 3.72 Å and 4 Y at 3.26 to 3.38 Å", "Mg3": "9 Mg at 3.14 to 3.78 Å, 1 Sc at 3.16 Å and 4 Y (2 at 3.24, 1 at 3.27 and 1 at 3.30 Å)", "Mg4": "8 Mg at 3.14 to 3.22 Å, 4 Y (1 at 3.66, 2 at 3.70 and 1 at 3.78 Å) and 2 Sc at 3.77 Å", "Mg6": "6 Mg (1 at 3.16 and 5 at 3.71 to 3.77 Å) and 7 Y at 3.20 to 3.31 Å"}, "lowest_mixture_of_other_formulas": [{"formula": "YMg2", "space_group": "P6_3/mmc", "share_of_atoms": 0.9, "formation_energy_eV_per_atom": -0.108, "structure_is_from": "the Materials Project"}, {"formula": "Sc", "share_of_atoms": 0.1}], "energy_above_that_mixture_meV_per_atom": 24}, "structure": {"cell": {"a": 9.199, "b": 5.215, "c": 11.13, "beta": 105.1}, "sites": [["Y", "2e", 0.0427, 0.25, 0.3984], ["Y", "2e", 0.2518, 0.25, 0.0075], ["Y", "2e", 0.8506, 0.25, 0.7898], ["Sc", "2e", 0.4525, 0.25, 0.5977], ["Mg", "2e", 0.1713, 0.25, 0.706], ["Mg", "2e", 0.367, 0.25, 0.3108], ["Mg", "2e", 0.5442, 0.25, 0.8916], ["Mg", "2e", 0.6449, 0.25, 0.1914], ["Mg", "2e", 0.7298, 0.25, 0.4851], ["Mg", "2e", 0.9408, 0.25, 0.0979]], "relaxed_in": "r²SCAN", "before_relaxation": {"source": "a calculated one from the Alexandria database", "space_group": "P2_1/m", "cell": {"a": 9.177, "b": 5.223, "c": 11.148, "beta": 105.51}, "sites": [["Y", "2e", 0.0436, 0.25, 0.3979], ["Y", "2e", 0.2525, 0.25, 0.0062], ["Y", "2e", 0.8499, 0.25, 0.7891], ["Sc", "2e", 0.4525, 0.25, 0.5955], ["Mg", "2e", 0.1708, 0.25, 0.7049], ["Mg", "2e", 0.367, 0.25, 0.3082], ["Mg", "2e", 0.5441, 0.25, 0.8892], ["Mg", "2e", 0.6469, 0.25, 0.1888], ["Mg", "2e", 0.7312, 0.25, 0.4839], ["Mg", "2e", 0.9429, 0.25, 0.0967]]}}, "notes_on_the_results": {"notes": ["DFT reaches this structure both by itself and after a learned potential has taken the relaxation's first steps. No distortion of lower symmetry was looked for, except any that an order of spins or orbitals brings, so the crystal may be unstable against one.", "The magnetic order is undecided, since the lowest states are too close to rank with confidence. DFT often gives a metal weak moments that the real one lacks, so this one's may not be real."]}, "run_times": {"relaxation_and_ground_state": ["The learned potential PET-MAD, first guess at the structure, which DFT may not use (20 atoms): 13 s on 4 vCPUs (AMD EPYC).", "r²SCAN single point, 17 runs: from 7 s (20 atoms, 72 k-points, light settings) to 2.1 min (40 atoms, 100 k-points, spin-polarised) on 16 vCPUs, summing to 16 min.", "r²SCAN single point (20 atoms, 24 k-points, spin-polarised): 35 s on 4 vCPUs (AMD EPYC).", "r²SCAN relaxation, 2 runs (20 atoms, spin-polarised): 27 s (32 k-points, 2 steps) and 57 s (72 k-points, 5 steps) on 16 vCPUs (AMD EPYC).", "r²SCAN single point with band energies (20 atoms, 200 k-points, bands at 141 k-points, spin-polarised): 2.4 min on 16 vCPUs (AMD EPYC).", "Together these used 5.3 vCPU-hours."]}}